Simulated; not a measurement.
{"formula": "PtI3", "space_group": "C2/c", "property": "band gap under pressure", "method": {"name": "r²SCAN+rVV10, from cells of slightly less and more volume with the shape and atoms relaxed, at 0 K", "program": "dft", "known_error": "In our tests of r²SCAN on nine mostly stiff crystals without moments, the gap's dE/d ln V was on average 1.0 eV from the measured one and its dE/dP 7 meV per GPa, though a soft crystal's error per GPa can be many times that."}, "notes": ["The slopes leave out spin–orbit coupling, which can change them."], "caution": "Some of these results are doubtful; see the notes after them.", "structure": {"cell": {"a": 6.737, "b": 12.034, "c": 13.333, "beta": 100.94}, "sites": [["Pt", "4c", 0.25, 0.25, 0], ["Pt", "4e", 0, 0.595, 0.25], ["I", "8f", 0.1075, 0.246, 0.6208], ["I", "8f", 0.1314, 0.4348, 0.1382], ["I", "8f", 0.1443, 0.0992, 0.1229]], "relaxed_in": "r²SCAN+rVV10", "starting_structure": "a calculated one from the Materials Project"}, "values": {"gap_slope_with_pressure_meV_per_GPa": 3.0, "gap_slope_with_log_volume_eV": -0.06, "least_direct_gap_slope_with_log_volume_eV": -0.06, "hydrostatic_bulk_modulus_GPa": 21.3}, "ground_state": {"method": "r²SCAN+rVV10", "program": "dft", "energy_above_hull_meV_per_atom": 0, "band_gap_eV": 0.46, "band_gap_with_spin_orbit_eV": 0.41, "magnetic_order": "none"}, "notes_on_the_results": {"notes": ["With 2% less and more volume (steps of 0.02 in ln V), and the shape and atoms relaxed, the pressure changes by +0.46 and −0.39 GPa, which is a bulk modulus of 21.3 GPa. Each 1% of volume changes a by 0.55%, b by 0.31% and c by 0.17%, and the angles too.", "The r²SCAN+rVV10 gap changes by +2 meV when squeezed and by 0 meV when stretched, so dE/d ln V is −0.06 eV and dE/dP is 3.0 meV per GPa. The two sides differ, so that slope is rough.", "The gap stays direct, so the least direct gap has nearly the same slope.", "A slope of under 1 eV in the volume is within the method's error, so even its sign is unsure.", "The remaining notes are on the crystal's structure and ground state.", "The ground state's band edges weren't searched for again with spin–orbit coupling, so its gap with that may be too wide.", "In r²SCAN+rVV10, a gap as narrow as this crystal's is often half the real one, or less."]}, "run_times": {"this_property": ["r²SCAN+rVV10 relaxation in a fixed cell, 7 runs (16 atoms, 80 k-points): from 12 s (1 step) to 69 s (5 steps) on 16 vCPUs, summing to 4.2 min.", "r²SCAN+rVV10 single point with band energies, 3 runs (16 atoms, 50 k-points, bands at 41 k-points): 17 to 22 s each on 16 vCPUs, summing to 58 s.", "Together these used 83 vCPU-minutes."]}}